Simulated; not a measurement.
{"formula": "RbTiI3", "space_group": "P1", "property": "magnetic ordering temperature, exchange couplings and magnons", "method": {"name": "r²SCAN+U+rVV10 (U = 1.4 eV on Ti) fit to collinear orders' energies, with a classical Monte Carlo", "program": "The DFT code and UppASD 6.0.2", "known_error": "On oxides and fluorides with a U it was mostly too low, and came within a quarter of the measured ordering temperature for 7 of 9 in our first test but only 1 of 11 in a second, where it gave 0.1 to 2 times the measured one, and it was far too high for a ferromagnetic iodide."}, "notes": ["The couplings are from the energies of collinear orders, with the relaxed crystal held. 28 runs were made, in cells of up to 120 atoms. The k-meshes have 4 to 6 points.", "The Curie–Weiss temperature is much rougher than an ordering temperature, and can have the wrong sign where couplings compete.", "A coupling's neighbours are the number of such pairs that an atom of its first site has, on average.", "With the same couplings, quantum spins S would have mean-field and Curie–Weiss temperatures (S + 1)/S times as large as these classical ones.", "With a U the couplings and magnons may still be too strong. Classical spins order too low, which can hide that in the temperature.", "An element's sites are numbered as they come in the structure.", "The values leave out spin–orbit coupling.", "The remaining notes are on the crystal's structure and ground state.", "In our tests on five chlorides and bromides, the gap in r²SCAN with a U was up to 1.5 eV too narrow.", "r²SCAN+U+rVV10 can choose the wrong magnetic order, or give one to a crystal that really has none.", "With a U, an order of the d orbitals can distort a crystal far more than it really does."], "caution": "Some of these results are doubtful; see the notes after them.", "values": {"curie_temperature_K": null, "mean_field_temperature_K": 283, "curie_weiss_temperature_K": -270, "model_keeps_the_order": true, "magnon_bandwidth_meV": 73, "mean_spins_with_what_they_induce_μB": {"Ti5": 2.0, "Ti6": 2.0, "Ti11": 2.0, "Ti12": 2.0, "Ti3": 2.0, "Ti4": 2.0, "Ti8": 2.0, "Ti9": 2.0, "Ti1": 2.0, "Ti2": 2.0, "Ti7": 2.0, "Ti10": 2.0}, "chief_couplings": [{"pair": "Ti4–Ti10", "distance_Å": 3.45, "neighbours": 1, "spins": "opposed", "J_meV": -37.9}, {"pair": "Ti4–Ti10", "distance_Å": 3.48, "neighbours": 1, "spins": "opposed", "J_meV": -35.1}, {"pair": "Ti3–Ti7", "distance_Å": 3.45, "neighbours": 1, "spins": "opposed", "J_meV": -38.3}, {"pair": "Ti3–Ti7", "distance_Å": 3.48, "neighbours": 1, "spins": "opposed", "J_meV": -34.8}, {"pair": "Ti8–Ti1", "distance_Å": 3.45, "neighbours": 1, "spins": "opposed", "J_meV": -37.3}, {"pair": "Ti8–Ti1", "distance_Å": 3.48, "neighbours": 1, "spins": "opposed", "J_meV": -34.4}, {"pair": "Ti9–Ti2", "distance_Å": 3.45, "neighbours": 1, "spins": "opposed", "J_meV": -30.1}, {"pair": "Ti9–Ti2", "distance_Å": 3.48, "neighbours": 1, "spins": "opposed", "J_meV": -27.3}, {"pair": "Ti5–Ti11", "distance_Å": 3.47, "neighbours": 1, "spins": "opposed", "J_meV": -36.3}, {"pair": "Ti5–Ti11", "distance_Å": 3.47, "neighbours": 1, "spins": "opposed", "J_meV": -35.5}, {"pair": "Ti6–Ti12", "distance_Å": 3.47, "neighbours": 1, "spins": "opposed", "J_meV": -36.2}, {"pair": "Ti6–Ti12", "distance_Å": 3.47, "neighbours": 1, "spins": "opposed", "J_meV": -36.1}]}, "structure": {"cell": {"a": 6.936, "b": 13.943, "c": 24.178, "alpha": 89.93, "beta": 89.96, "gamma": 89.87}, "sites": [["Rb", "1a", 0, 0, 0], ["Rb", "1a", 0.0001, 0.0038, 0.3411], ["Rb", "1a", 0.0014, 0.4893, 0.1717], ["Rb", "1a", 0.0006, 0.4988, 0.4996], ["Rb", "1a", 0.0011, 0.5037, 0.8405], ["Rb", "1a", 0.003, 0.9909, 0.6715], ["Rb", "1a", 0.4977, 0.6574, 0.0002], ["Rb", "1a", 0.5003, 0.1584, 0.5008], ["Rb", "1a", 0.5004, 0.6728, 0.6698], ["Rb", "1a", 0.5006, 0.1733, 0.1704], ["Rb", "1a", 0.5033, 0.6624, 0.341], ["Rb", "1a", 0.5041, 0.164, 0.8407], ["Ti", "1a", 0.1991, 0.831, 0.5036], ["Ti", "1a", 0.1995, 0.331, 0.0039], ["Ti", "1a", 0.2006, 0.8314, 0.8373], ["Ti", "1a", 0.204, 0.3312, 0.3374], ["Ti", "1a", 0.3539, 0.3314, 0.671], ["Ti", "1a", 0.3551, 0.8313, 0.171], ["Ti", "1a", 0.6984, 0.8313, 0.8374], ["Ti", "1a", 0.7012, 0.8308, 0.5035], ["Ti", "1a", 0.7017, 0.3311, 0.0036], ["Ti", "1a", 0.7017, 0.3312, 0.3375], ["Ti", "1a", 0.8539, 0.3312, 0.671], ["Ti", "1a", 0.8551, 0.8311, 0.171], ["I", "1a", 0.1038, 0.2704, 0.58], ["I", "1a", 0.1041, 0.4982, 0.6865], ["I", "1a", 0.1048, 0.7719, 0.0796], ["I", "1a", 0.1054, 0.9979, 0.1873], ["I", "1a", 0.1066, 0.2231, 0.7462], ["I", "1a", 0.108, 0.7219, 0.2456], ["I", "1a", 0.4468, 0.9277, 0.4237], ["I", "1a", 0.4473, 0.9321, 0.7584], ["I", "1a", 0.4494, 0.4052, 0.0911], ["I", "1a", 0.4489, 0.4269, 0.9233], ["I", "1a", 0.449, 0.8979, 0.9274], ["I", "1a", 0.4499, 0.6627, 0.4958], ["I", "1a", 0.4506, 0.1629, 0.9949], ["I", "1a", 0.4508, 0.4311, 0.258], ["I", "1a", 0.4508, 0.9042, 0.5914], ["I", "1a", 0.4522, 0.3987, 0.4272], ["I", "1a", 0.4517, 0.6627, 0.8256], ["I", "1a", 0.4552, 0.1625, 0.3263], ["I", "1a", 0.603, 0.4391, 0.5956], ["I", "1a", 0.604, 0.9405, 0.0962], ["I", "1a", 0.6053, 0.1644, 0.6552], ["I", "1a", 0.6063, 0.3923, 0.7619], ["I", "1a", 0.6066, 0.6646, 0.1543], ["I", "1a", 0.6073, 0.8907, 0.2623], ["I", "1a", 0.9458, 0.9995, 0.8458], ["I", "1a", 0.9492, 0.4994, 0.3454], ["I", "1a", 0.949, 0.7592, 0.7493], ["I", "1a", 0.9488, 0.763, 0.414], ["I", "1a", 0.949, 0.9996, 0.515], ["I", "1a", 0.9504, 0.2302, 0.0828], ["I", "1a", 0.9495, 0.4996, 0.0159], ["I", "1a", 0.9513, 0.2625, 0.9144], ["I", "1a", 0.9509, 0.7353, 0.9177], ["I", "1a", 0.9524, 0.258, 0.2498], ["I", "1a", 0.952, 0.7292, 0.5822], ["I", "1a", 0.9542, 0.2362, 0.4181]], "relaxed_in": "r²SCAN+U+rVV10 (U = 1.4 eV on Ti)", "starting_structure": "a measured one from the Crystallography Open Database"}, "ground_state": {"method": "r²SCAN+U+rVV10", "program": "dft", "energy_above_hull_meV_per_atom": 0, "magnetic_order": "ferrimagnetic"}, "notes_on_the_results": {"notes": ["They are fitted to E = −Σ J e·e over pairs of unit vectors, so a positive J favours parallel spins. There are 19 couplings, out to 8.1 Å, which take in those of longer bonds. Of the couplings, 7 are too small to tell from none, and taken as none. The fit has no separate term for 12 bonds within that reach, the shortest at 6.94 Å, so their couplings are either missing or taken in by others. The fit misses the energies by 0.74 meV per spin, where those energies span 72 meV per spin. So large a misfit could hide weak couplings that matter, so the results are rough.", "All of one atom's couplings add up to: Ti5 +71.7, Ti6 +72.3, Ti11 +71.7, Ti12 +72.3, Ti3 +73.1, Ti4 +73.0, Ti8 +71.7, Ti9 +57.4, Ti1 +71.7, Ti2 +57.4, Ti7 +73.1, Ti10 +73.0 meV. In such a sum each counts as positive where it favours this order. In the model, parallel spins lie 70 meV per spin above this order, with the structure held.", "In the model this order is stable against every small turn, so no spiral, canting or other order lies lower.", "In a classical Monte Carlo (UppASD) it orders at 5.6 K, against 283 K in mean field. Its couplings of over a twentieth of the strongest join the spins only into chains. The Monte Carlo's figure then rests on what little holds the order together, and on the shape of the sample that was simulated, so it isn't given as a value. Whether and where the real crystal orders would also depend on quantum fluctuations and on the anisotropy, which is left out.", "The magnons are from linear spin-wave theory without anisotropy, and the lowest branch's long waves travel at up to 30 km/s. Another branch, with little or no gap, reaches 38 km/s, by the same theory in our own scripts. The second is taken as the magnons' speed.", "The remaining notes are on the crystal's structure and ground state.", "The crystal's structure is within 0.1 Å of space group P6_3.", "The crystal's relaxation began in space group P6_3cm with 30 atoms in the primitive cell, and didn't keep that symmetry.", "Its opposed Ti moments are equal, as in an antiferromagnet, and it counts as ferrimagnetic only because no symmetry relates their sites."]}, "run_times": {"this_property": ["r²SCAN+U+rVV10 single point, 28 runs (spin-polarised): from 66 s (60 atoms, 6 k-points) to 12 min (120 atoms, 4 k-points) on 16 vCPUs, summing to 2.1 h.", "UppASD, classical Heisenberg Monte Carlo temperature scan with the model's ground state and spin waves (12 spins and 12 couplings per cell, supercells of some thousands of spins): 54 s on 16 vCPUs (AMD EPYC).", "Together these used 34 vCPU-hours."]}}